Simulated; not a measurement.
{"formula": "Tl2TiF6", "space_group": "P-3m1", "property": "surface energy and band edges", "of": {"face": "(0 1 -1 1)", "termination": "2 F, with F at 1.01 Å beneath it as cut"}, "method": {"name": "r²SCAN on a slab, with HSE06 for the band edges that are marked so", "program": "dft", "known_error": "In our tests on ten faces, ionisation energies were on average 0.4 eV off in HSE06 and 0.8 in r²SCAN, and up to 1.1 and 1.7 too low (MgO), and seven faces' affinities 0.3 and 0.4 eV off on average, and up to 0.9 and 1.2; the surface energy is untested."}, "notes": ["The cut breaks 24.1 Tl–F (2.91 to 3.15 Å) bonds per nm², for the two new faces together.", "The slab is bare and stoichiometric. A learned potential (PET-OMat) chose its cut and starting positions, from which r²SCAN relaxed it, with its middle held. A reconstruction may have been missed.", "The remaining notes are on the crystal's structure and ground state.", "The gap of a halide in r²SCAN is typically 25 to 35% too narrow, by our tests."], "values": {"surface_energy_J_per_m2": 0.17, "ionisation_energy_eV": 8.26, "electron_affinity_eV": 4.14, "ionisation_energy_hse06_eV": 8.68, "electron_affinity_hse06_eV": 3.56, "gap_at_face_eV": 4.12, "tensile_surface_stress_averaged_over_directions_N_per_m": 0.3, "outer_atoms_move_out_from_slab_middle_A": {"F": -0.05}}, "structure": {"cell": {"a": 5.923, "c": 4.777}, "sites": [["Tl", "2d", "1/3", "2/3", 0.311], ["Ti", "1a", 0, 0, 0], ["F", "6i", 0.1515, 0.8485, 0.7797]], "relaxed_in": "r²SCAN", "starting_structure": "a calculated one from the Materials Project", "slab": {"atoms": 45, "thickness_A": 17.5, "surface_cell": {"a": 5.92, "b": 7.61, "gamma": 67.1}}}, "ground_state": {"method": "r²SCAN", "program": "dft", "energy_above_hull_meV_per_atom": 0, "magnetic_order": "none"}, "notes_on_the_results": {"notes": ["The values leave out spin–orbit coupling, which takes the crystal's gap from 4.12 to 4.11 eV, and can move both band edges."]}, "run_times": {"this_property": ["The learned potential PET-OMat, first guess at the structure, which DFT may not use (9 atoms): 10 s on 4 vCPUs (AMD EPYC).", "The learned potential PET-OMat, screening and relaxations of candidate slabs, 3 runs (at most 128 atoms): from 46 s (1 face) to 5.5 min (12 faces) on 16 vCPUs (AMD EPYC), summing to 7.1 min.", "r²SCAN relaxation in a fixed cell, 6 runs (cell with vacuum): from 10 s (27 atoms, 9 k-points, 6 steps) to 24 s (45 atoms, 9 k-points, 6 steps) on 16 vCPUs (AMD EPYC), summing to 94 s.", "r²SCAN single point, 10 runs: from 6 s (9 atoms, 96 k-points) to 28 s (27 atoms, 20 k-points, cell with vacuum) on 4 vCPUs (AMD EPYC), summing to 2.5 min.", "r²SCAN single point, 2 runs (cell with vacuum): 13 s (36 atoms, 20 k-points) and 22 s (45 atoms, 16 k-points) on 16 vCPUs (AMD EPYC).", "r²SCAN single point with band energies, 3 runs (cell with vacuum): from 18 s (45 atoms, 16 k-points, bands at 12 k-points) to 38 s (45 atoms, 16 k-points, bands at 26 k-points) on 16 vCPUs (AMD EPYC), summing to 83 s.", "r²SCAN single point with band energies, 2 runs (9 atoms, bands at 1 k-point): 6 s (48 k-points) and 6 s (60 k-points) on 4 vCPUs (AMD EPYC).", "HSE06 single point (9 atoms, 48 k-points): 10 s on 16 vCPUs (Intel Xeon).", "HSE06 single point, 3 runs (27 atoms, 9 k-points, cell with vacuum): 16 to 42 s each on 16 vCPUs (AMD EPYC), summing to 81 s.", "Together these used 3.4 vCPU-hours.", "These runs were for 3 cuts of its faces together."]}}